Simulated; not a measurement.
{"formula": "Na2SrVO(PO4)2", "space_group": "Pnma", "property": "magnetic ground state among collinear orders", "method": {"name": "r²SCAN+U (U = 1 eV on V)", "program": "dft", "known_error": "On oxides and halides with a U in our tests, it told rightly whether a magnet has a net moment or is an antiferromagnet in 158 of 184, missed measured ordered moments by 0.3 μB on average, and gave an order to 10 of 11 that really have none. Its competing phases and elements may have used any of our builds. Put on one zero, their energies agreed within 0.13 meV per atom in nine of ten, but about one magnetic run in fifty ended in another state."}, "notes": ["The moments are spins alone, and a site's is that within a sphere whose radius is about 0.4 of its atom's shortest bond.", "A label such as O1 counts that element's sites, in the structure's order.", "A U can give moments to a compound with one d electron that really has none, as it does the metal SrVO₃, and VO₂, whose ions really pair."], "caution": "Some of these results are doubtful; see the notes after them.", "structure": {"cell": {"a": 10.631, "b": 6.619, "c": 10.264}, "sites": [["Na", "8d", 0.2169, 0, 0.1358], ["Sr", "4c", 0.0571, 0.25, 0.4026], ["V", "4c", 0.0281, 0.25, 0.8109], ["P", "4c", 0.315, 0.25, 0.9165], ["P", "4c", 0.413, 0.25, 0.3688], ["O", "4c", 0.1033, 0.25, 0.6742], ["O", "4c", 0.1703, 0.25, 0.9324], ["O", "4c", 0.2844, 0.25, 0.3007], ["O", "4c", 0.3521, 0.25, 0.7713], ["O", "4c", 0.4014, 0.25, 0.5176], ["O", "8d", 0.0076, 0.564, 0.8203], ["O", "8d", 0.1319, 0.5657, 0.4867]], "relaxed_in": "r²SCAN+U (U = 1 eV on V)", "starting_structure": "a calculated one from the Materials Project"}, "values": {"magnetic_order": "ferromagnetic", "kind_of_order_is_decided_in_this_method": false, "net_moment_μB_per_formula_unit": 1.0, "magnetisation_T": 0.065, "site_moments_μB": {"V": 0.73, "O1": -0.12}, "list_of_orders": [{"order": "spins opposed in half of the V–V pairs at 5.14 Å and all at 5.46 Å", "energy_meV_per_magnetic_atom": -0.1}, {"order": "spins opposed in half of the V–V pairs at 5.14 Å and half at 5.46 Å", "energy_meV_per_magnetic_atom": -0.1}, {"order": "spins opposed in half of the V–V pairs at 5.14 Å and none at 5.46 Å", "energy_meV_per_magnetic_atom": -0.1}, {"order": "spins opposed in none of the V–V pairs at 5.14 Å and all at 5.46 Å", "energy_meV_per_magnetic_atom": -0.1}, {"order": "parallel spins", "energy_meV_per_magnetic_atom": 0}, {"order": "spins opposed in all of the V–V pairs at 5.14 Å and half at 5.46 Å", "energy_meV_per_magnetic_atom": 0.0}]}, "ground_state": {"method": "r²SCAN+U", "program": "dft", "energy_above_hull_meV_per_atom": 0}, "notes_on_the_results": {"notes": ["By their coarse meshes of k-points, the list's energies can be several meV off.", "The lowest orders that were compared lie within 1 meV per magnetic atom of each other, so in this method the crystal would order only below about 10 K, if at all, unless other pairs of spins couple more strongly.", "The magnetic order is undecided, since the lowest states are too close to rank with confidence. One of them has opposed spins and no net moment, and the values are for another.", "This is the lowest state found from 13 collinear starts. The list's distances and energies, per V, are from rougher runs with fewer k-points, on the structure relaxed from parallel spins. The differences below zero are too small for those runs to tell, and the lowest had no final run. In the rougher runs, an opposed order at −0.1 meV per V has a gap in r²SCAN+U that is 0.10 eV wider than parallel spins'. The list leaves out further states, from 0.0 up.", "The electrons with a U may settle in several states, and this is the lowest that a search found in this cell."]}}